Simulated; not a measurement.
{"property": "core-level binding energies and their shifts (XPS)", "surface": "hydroxylated α-Al₂O₃(0001), with 15.3 bridging OH per nm²", "species": "CF2 (difluorocarbene), adsorbed whole. Its C is bonded to 1 O of the surface. It accepts 1 hydrogen bond.", "structure_from": "r²SCAN+rVV10 in our DFT code relaxed it, after a search with a learned potential. It's the lowest structure found in which the adsorbate stays whole, and its reactions, which may lead lower, weren't searched for. In that functional it lies at -0.69 eV from the clean slab and the free adsorbate.", "series": ["Core levels after adsorption of CFx on hydroxylated α-Al₂O₃(0001), with 15.3 bridging OH per nm², changing the number of F", "Core levels after adsorption of CF2 on hydroxylated crystalline oxides, changing the oxide", "Core levels after adsorption of CF2 on hydroxylated Al₂O₃, changing its form and face", "Core levels after adsorption of CF2 on the metals, nitrides and oxides that meet in selective deposition, changing the surface", "Core levels after adsorption of CF2 on α-Al₂O₃(0001), changing how the surface is ended"], "slab": "The slab was cut from the bulk crystal, with 4 Al–O₃–Al layers, of which the lowest is held. Each outer Al was replaced by three H. Its back is bare and relaxed. Here its cell has 49 Al, 84 O, 21 H, C and 2 F in all, on 1.37 nm², which makes 0.73 of the added species per nm².", "definition": "A binding energy is the energy that takes one electron out of that atom's core shell, with the other electrons relaxed and the nuclei held, as in the main line of an X-ray photoelectron spectrum (XPS). It counts from the clean face's vacuum level, with the substrate's own lines held where they are on the clean face, as spectra are aligned in practice. A measured spectrum counts from the sample's Fermi level, and so lies several eV lower, so it's the distances between the lines here, the substrate's included, that compare with one. A shift is this line less the other, so that a positive one is a higher binding energy. Its initial-state part is the change in the depth of the shell's Kohn–Sham level without a hole, and its final-state part is the rest, which is negative where the hole is better screened. Satellites, multiplets and vibrations are left out.", "method": "Plane-wave PAW DFT in VASP 6.6.1, in r²SCAN, HSE06 and PBEsol, all on that one structure, with a cutoff of 450 eV, real-space projectors, Gaussian smearing of 0.05 eV, the Γ point, and the Coulomb kernel cut off across the vacuum. The PAW files are Al_GW, O, H, C and F. Each energy is the difference of two self-consistent total energies, with and without the hole (ΔSCF). The hole is spherical and has no spin, and the rest of the core is frozen. The runs have no spin. The electron leaves the slab. Our own classical correction turns the thin slab, with a hole in every cell, into a thick solid with one hole. It treats the hole as a charge in a layered dielectric (after Komsa and Pasquarello, Phys. Rev. Lett. 110, 095505, 2013), whose permittivity is the slab's own answer to a field in r²SCAN. With a hole the bands' fillings are held, with few or no empty bands, so VASP's warnings of too few bands and of their order are expected. The energy is minimised until a step gains under 3 meV, or for at most 16 steps (twice, if those still gain over 30), in PBEsol from the ground state's orbitals, and then in each other functional from the last one's. That aims at the state which grows out of the ground state, though where the hole pulls an empty level down, electrons can drift into it. Charges are Bader's, from critic2, and count the hole's own. They're only a rough guide to a shift, since a hole makes its atom's basin swell, and the border between two atoms of one element moves easily. So a species' gain of Bader electrons overstates what the hole draws from the slab, most of all where its atom is bonded to the surface. A bond here is a distance within about 0.4 Å of the sum of two covalent radii.", "scale": "The calculation gives only differences, so each functional is made to match one measured line of each element, which no shift depends on: C 1s at 290.84 eV in CH4 gas (as given by Wang and Chong, 2025); F 1s at 694.31 eV in HF gas (as given by Beach, 1985); O 1s at 539.9 eV in H2O gas (as given by Ozaki et al., 2016); Al 2p3/2 at 72.7 eV from the Fermi level in aluminium (as given by Preobrajenski et al., 2021), with HSE06 made to match r²SCAN on AlCl3 gas instead. ", "known_errors": "Our lab check was on OH, water and small molecules on oxides, half of them on TiO₂. r²SCAN missed 14 measured shifts between two lines of one element in one sample by 0.30 eV on average, or 11% of their mean size (HSE06 by 0.31 eV and PBEsol by 0.29 eV), and by 1.1 at most, and had the right sign in 14 of the 14 of 0.2 eV or more. It missed 4 distances between lines of unlike elements by 0.34 eV on average, or 0.16% (HSE06 by 0.26 eV and PBEsol by 0.53 eV), and by 0.5 at most. That met our own marks. It had no case like this one, with such a species on this sort of substrate, so these values' errors may be larger. The scale of Al is set in a metallic crystal, and carries over to other materials less well. On such scales r²SCAN's binding energies of gases were off from measurements by -0.1 to +0.1 eV for Sn, -1.2 to -0.3 eV for Ti, -1.1 to -0.3 eV for Cr, +0.3 to +0.4 eV for Fe and +0.2 to +0.9 eV for Co (at most 0.3%), and no other element was tested. A distance between such a line and another element's has that error too, and shifts between like compounds should be surer. On the molecules by which we chose the PAW files, r²SCAN's shifts differed on average from those of all-electron PySCF, whose whole core relaxes, by 0.05 eV for C (1%; 10 molecules; 0.03 eV in the final-state part alone), 0.03 eV for F (3%; 8 molecules; 0.01 eV in the final-state part alone), 0.03 eV for O (2%; 8 molecules; 0.05 eV in the final-state part alone) and 0.15 eV for Al (6%; 6 molecules; 0.09 eV in the final-state part alone). In tests on a few insulators and semiconductors, a line moved by 0.03 eV on average and 0.16 at most with the holes twice as far apart, at the same coverage (21 holes, in PBEsol); by 0.03 eV on average and 0.10 at most with a thicker slab (9 holes, in PBEsol); by 0.01 eV on average and 0.08 at most with a finer k-mesh (15 holes, in PBEsol); by 0.03 eV on average and 0.13 at most with a cutoff of 600 eV and exact projectors (9 holes, in r²SCAN). Between our thin slabs of one compound, the distance of the substrate's own lines from each other varies by up to about 0.4 eV (0.7 in SrTiO₃). No shift of a surface species from a free molecule was checked against measurements, and such a one also has the error of the face's vacuum level. The lines are for this coverage, and include the field of the species in the other cells. In three PBEsol tests outside metals, a quarter of the coverage moved a line by 0.14 to 0.37 eV, or 14 to 27% of the species' change to the vacuum level. A line also depends on its structure: bonds 0.02 Å shorter moved one molecule's Hf 4f by 0.22 eV.", "substrate": {"about": "Its own lines are of a hole on one atom near the clean slab's middle, which is only 4 Å under its outermost atoms, moved by their initial-state shifts to the mean of that element's atoms there.", "binding_energy_eV": {"Al 2p3/2": {"r²SCAN": 77.52, "HSE06": 77.42, "PBEsol": 77.28}, "O 1s": {"r²SCAN": 534.24, "HSE06": 534.16, "PBEsol": 534.34}}, "standard_deviation_of_those_atoms'_levels_in_r²SCAN_eV": {"Al": 0.13, "O": 0.04}, "electronic_permittivity_in_the_slab's_middle_in_r²SCAN": 3.1, "change_of_the_vacuum_level_from_the_clean_face's_in_r²SCAN_eV": 0.72}, "lines": [{"line": "C 1s", "atom": "C1", "which_is": "C in CF2, bonded to 2 F, and to O of the surface", "atoms_like_it_with_itself": 1, "bond_lengths_ang": {"F": [1.39, 1.4], "surface O": [1.57]}, "height_over_the_clean_face's_outermost_heavy_atom_ang": 1.6, "binding_energy_eV": {"r²SCAN": 293.1, "HSE06": 293.33, "PBEsol": 293.08}, "shifts": [{"from": "free CF2's C bonded to 2 F", "eV": {"r²SCAN": -5.1, "HSE06": -5.24, "PBEsol": -5.03}, "initial-state_part_in_r²SCAN_eV": -2.45, "final-state_part_in_r²SCAN_eV": -2.65}], "in_r²SCAN": {"bader_charge_without_and_with_the_hole_e": [1.17, 0.75], "species'_gain_of_bader_electrons_with_the_hole": 0.58, "correction_for_the_hole's_images_already_included_eV": 2.33}}, {"line": "F 1s", "atom": "F2", "which_is": "F in CF2, bonded to C", "atoms_like_it_with_itself": 2, "bond_lengths_ang": {"C": [1.4]}, "hydrogen_bonds": ["accepted from O, 2.20 Å from the H"], "height_over_the_clean_face's_outermost_heavy_atom_ang": 2.1, "binding_energy_eV": {"r²SCAN": 690.62, "HSE06": 690.54, "PBEsol": 690.66}, "shifts": [{"from": "free CF2's F bonded to C", "eV": {"r²SCAN": -4.87, "HSE06": -4.93, "PBEsol": -4.87}, "initial-state_part_in_r²SCAN_eV": -3.11, "final-state_part_in_r²SCAN_eV": -1.76}], "in_r²SCAN": {"bader_charge_without_and_with_the_hole_e": [-0.71, 0.03], "species'_gain_of_bader_electrons_with_the_hole": 0.24, "correction_for_the_hole's_images_already_included_eV": 2.4}}, {"line": "O 1s", "atom": "O3", "which_is": "surface O bonded to H and 2 Al, and to C of the species", "atoms_like_it_with_itself": 1, "bond_lengths_ang": {"H": [1.0], "Al": [1.93, 2.19], "species C": [1.57]}, "hydrogen_bonds": ["donated to O, 1.90 Å from the H", "donated to O, 2.11 Å from the H"], "height_over_the_clean_face's_outermost_heavy_atom_ang": 0.1, "binding_energy_eV": {"r²SCAN": 537.17, "HSE06": 537.13, "PBEsol": 537.18}, "shifts": [{"from": "the substrate's own line", "eV": {"r²SCAN": 2.93, "HSE06": 2.97, "PBEsol": 2.84}, "initial-state_part_in_r²SCAN_eV": 2.61, "final-state_part_in_r²SCAN_eV": 0.32}], "in_r²SCAN": {"bader_charge_without_and_with_the_hole_e": [-1.32, -0.85], "correction_for_the_hole's_images_already_included_eV": 2.24}}], "agreement_of_the_functionals": {"shifts_whose_sign_they_agree_on": 3, "shifts_whose_sign_they_disagree_on": 0, "their_mean_span": "0.13 eV, or 3% of the shifts' mean size"}, "clean_face's_top_atoms'_binding_energies_in_r²SCAN_eV": ["O bonded to H and 2 Al, 0.0 Å deep: 535.89", "O bonded to 4 Al, 2.2 Å deep: 534.48"], "structure": {"about": "In Å, with z along the outward normal. The atoms with lines are numbered, and the rest of the species and the slab's nearest atoms follow.", "cell_ang": [[12.576, 0.0, 0.0], [-6.288, 10.891, 0.0], [0.0, 0.0, 19.0]], "atoms": ["C1 0.00 0.00 0.00", "F2 0.83 -0.99 0.53", "O3 0.53 0.08 -1.48", "F 0.58 1.15 0.52", "H 1.34 0.65 -1.51", "H -1.71 -0.24 -0.80", "Al 0.82 -1.50 -2.54", "Al -1.04 0.64 -2.91", "H 2.46 -1.73 -0.75", "H -1.09 1.86 -0.75", "H 0.00 -2.77 -0.76", "H 1.60 2.85 -0.74", "O -1.23 2.08 -1.68", "O -2.10 -0.33 -1.70", "O 1.92 -0.49 -3.73", "O -0.55 -0.96 -3.75", "O 2.35 -1.93 -1.68", "O 3.24 0.55 -1.61", "O -0.32 -2.56 -1.63", "O 1.45 2.75 -1.68", "O 0.19 1.75 -3.76", "H 3.58 0.28 -0.76", "Al -0.09 3.23 -2.49", "Al 3.53 -0.95 -2.83", "Al 1.72 1.14 -4.62"]}, "run_times": ["the ground state of a slab in VASP, in PBEsol and then r²SCAN and then HSE06, with its answer to a field (157 atoms): 2,004 s on 16 vCPUs (Intel Xeon).", "a core hole of a slab in VASP, in PBEsol and then r²SCAN and then HSE06, 3 runs (157 atoms): 813 to 1,538 s each on 16 vCPUs (AMD EPYC, Intel Xeon)."]}